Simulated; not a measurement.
{"formula": "CsCu3O2", "space_group": "P-3m1", "property": "refractive index and optical absorption", "method": {"name": "r²SCAN by independent particles, moved to HSE06's gap, without excitons, local fields, phonons or spin–orbit coupling", "program": "our DFT code", "known_error": "In our tests on 54 crystals with direct gaps over 1.2 eV, it missed the refractive index measured below the gap by 3% on average, while Abbe numbers were about a quarter too high, and absorption near the edge was often only half the measured."}, "notes": ["The onsets share the error of HSE06's gap. In our tests on 80 compounds of Cu or Ag, HSE06 missed the measured gap by 0.35 eV on average, and was usually too narrow.", "Coordinates of k are in the reciprocal axes of the conventional cell.", "The remaining notes are on the crystal's structure and ground state.", "r²SCAN puts Cu's and Ag's filled d levels too high, so such a compound's gap is typically 0.8 to 1.5 eV too narrow, and can close."], "structure": {"cell": {"a": 5.106, "c": 5.59}, "sites": [["Cs", "1a", 0, 0, 0], ["Cu", "3f", 0.5, 0, 0.5], ["O", "2d", "1/3", "2/3", 0.3047]], "relaxed_in": "r²SCAN", "starting_structure": "a measured one from the Crystallography Open Database"}, "values": {"refractive_index_at_long_wavelengths": 2.04, "electronic_permittivity": 4.14, "refractive_index_at_589_nm": 2.17, "refractive_index_at_589_nm_by_polarisation": {"across c": 2.3, "along c": 1.87}, "birefringence_at_long_wavelengths": 0.319, "birefringence_at_589_nm": 0.434, "abbe_number": 9.1, "onset_of_direct_absorption_at_1_per_μm_eV": 2.94, "onset_above_band_gap_eV": 0.15, "onset_of_direct_absorption_at_10_per_μm_eV": 3.44, "direct_absorption_at_589_nm_per_μm": 0, "efficiency_of_an_ideal_solar_cell_0.5_μm_thick_by_direct_absorption_percent": 4.9}, "ground_state": {"method": "r²SCAN", "program": "our DFT code", "energy_above_hull_meV_per_atom": 0, "magnetic_order": "none"}, "repeats": [{"of": "an absorption spectrum", "report": ["Optical spectrum by independent particles, in VASP with r²SCAN, on the structure that r²SCAN relaxed in our DFT code, without excitons, local fields, phonons or spin–orbit coupling. It takes from our DFT code what the highest bands add to ε₁. VASP's own direct gap at our DFT code's k-point is 1.80 eV, against 1.80 in our DFT code. VASP's spectrum is moved to the first run's gaps in HSE06, which weren't repeated here.", "It gives: Kane energy of the transition across the least direct gap, 0.45 eV; photon energy at which absorption reaches 1 per μm, 2.98 eV; height of the onset of absorption above the band gap, 0.18 eV; absorption coefficient at 589 nm, 0.00 per μm; spread of the onset of absorption between polarisations, 0.99 eV; refractive index at 589 nm, 2.16; birefringence at 589 nm, 0.425; electronic permittivity by independent particles, 4.12; Abbe number, 9.4; long-wave birefringence by independent particles, 0.315; limiting solar efficiency of a film 500 nm thick, 4.6%."]}], "notes_on_the_results": {"notes": ["Every transition is moved up by 1.13 eV, which makes the least direct gap 2.94 eV, as in HSE06. The band gap in HSE06 is 2.79 eV, and without phonons nothing is absorbed between the two.", "The transition across r²SCAN's least direct gap, at a point near k = (0, 0, 0.17), is weak: its Kane energy 2|p|²/m is 0.45 eV, as a mean over polarisations (0.68 across c and 0.00 along c). That is summed over the 2 transitions within about 0.03 eV of the lowest. The first transition at that point whose mean Kane energy is 1 eV or more lies 0.95 eV higher.", "Some polarisation reaches 1 per μm at 2.94 eV, and at 3.97 eV all of them do, a spread of 1.04 eV. By axis, it is first reached at 2.94 eV across c and 3.97 eV along c.", "Up to 10 eV, the mean ε₂, smoothed, has peaks of 4.8 at 4.6 eV, 4.4 at 5.8 eV and 2.9 at 9.1 eV.", "Sunlight (AM1.5G) offers 3.2 mA/cm² above the band gap of 2.79 eV, of which a film 500 nm thick on a mirror, with no reflection at its front, absorbs 2.1 by direct transitions. With only the radiative loss of a perfect absorber with that gap, a film's efficiency would be 4.9%."]}, "run_times": {"this_property": ["Our DFT code, HSE06 single point with band energies (6 atoms, 100 k-points, bands at 2 k-points): 14 s on 16 vCPUs (AMD EPYC).", "Our DFT code, r²SCAN single point with independent-particle optics, 2 runs (6 atoms, 144 k-points): 5 s (1 k-point for the optics, 11 empty bands) and 2.2 min (25 empty bands) on 4 vCPUs (AMD EPYC).", "Together these used 13 vCPU-minutes."]}}